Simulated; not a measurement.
{"formula": "Ti4InAlC2", "space_group": "P-6m2", "property": "orbital make-up of the electronic states", "method": {"name": "r²SCAN, with Löwdin's projections of the states", "program": "our DFT code", "known_error": "In our tests on 61 crystals, our DFT code and VASP agreed within 0.05 eV on a centre and 1 point on a share nine times in ten, but another choice of orbitals often changes a share by 10 to 60% of itself, and typically moves a centre by 0.1 eV, or by 0.3 for an early metal's d and 0.7 for a metal's p."}, "notes": ["Our DFT code projects the states on free atoms' orbitals, made orthogonal by Löwdin's method, and our own script averages over energy, so counts and shares are approximate.", "A shell's centre is the mean energy of the middle 80% of its filled states, over all its element's atoms, and its marks are the means around their 10% and 90% points. Its count includes its share of the bonds, so a formally empty shell has one too.", "Energies are from the Fermi level, and states are counted down to −17 eV. A shell may have gaps between its marks, so its centre is a mean and needn't be a level. Weight in a distant band can pull a mark far out, and the centre too.", "Densities of states are of both spins, and are converged to about 5%, except beside narrow peaks and in dips. Those at the Fermi level are averaged over about 0.1 eV, so beside a steep edge they take in its tail.", "The rest of the states lies in shells that aren't named, such as most elements' outer s, or in no orbital, as between the atoms. Most metals' empty p shells aren't projected on, so their neighbours' counts and shares take in part of that weight.", "These states are calculated without spin–orbit coupling, which would split In 5p."], "values": {"filled_shells": {"Ti 3d": {"electrons_per_atom": 2.8, "centre_eV": -2.21, "lower_mark_eV": -6.2, "upper_mark_eV": -0.4}, "In 5s": {"electrons_per_atom": 1.2, "centre_eV": -5.51, "lower_mark_eV": -8.7, "upper_mark_eV": -1.9}, "In 5p": {"electrons_per_atom": 2.4, "centre_eV": -2.93, "lower_mark_eV": null, "upper_mark_eV": -0.9}, "Al 3p": {"electrons_per_atom": 2.3, "centre_eV": -2.43, "lower_mark_eV": -6.1, "upper_mark_eV": -0.8}, "C 2p": {"electrons_per_atom": 3.4, "centre_eV": -3.45, "lower_mark_eV": -4.8, "upper_mark_eV": -2.4}}, "states_at_the_fermi_level_per_eV_per_atom": 0.3, "mean_states_per_eV_per_atom_in_ranges_from_the_fermi_level": {"−1.5 to 0 eV": 0.64, "−0.3 to 0 eV": 0.33, "0 to 0.3 eV": 0.3, "0 to 1.5 eV": 0.48}, "shares_at_the_fermi_level_percent": {"Ti 3d": 82, "Al 3p": 5, "In 5p": 5, "C 2p": 2, "In 5s": 1, "the rest": 5}, "states_at_the_fermi_level_per_eV_per_atom_of_its_element": {"Ti 3d": 0.49, "In 5s": 0.031, "In 5p": 0.11, "Al 3p": 0.11, "C 2p": 0.022}}, "structure": {"cell": {"a": 3.095, "c": 13.923}, "sites": [["Ti", "2g", 0, 0, 0.337], ["Ti", "2h", "1/3", "2/3", 0.175], ["In", "1a", 0, 0, 0], ["Al", "1d", "1/3", "2/3", 0.5], ["C", "2i", "2/3", "1/3", 0.2547]], "relaxed_in": "r²SCAN", "starting_structure": "a calculated one, made by putting other elements into a structure from the Materials Project or the Crystallography Open Database and relaxing it with the learned potential PET-OMat"}, "ground_state": {"method": "r²SCAN", "program": "our DFT code", "energy_above_hull_meV_per_atom": 4, "magnetic_order": "none"}, "notes_on_the_results": {"notes": ["Part of In 5p lies far down, among the s bands, which pull its lower mark down to −7.3 eV, so that isn't given as a value.", "Within 1.5 eV of the Fermi level the density of states, per eV and atom and averaged over about 0.1 eV, is highest (0.99) at −1.25 eV. It stays above half of that from −1.63 to −0.43 eV, which reaches beyond those 1.5 eV. Within 1.5 eV of the Fermi level it is lowest (0.29) at +0.10 eV."]}, "run_times": {"this_property": ["Our DFT code, r²SCAN single point with density of states (8 atoms, 507 k-points, 2,880-point k-mesh for the density of states): 37 s on 4 vCPUs (AMD EPYC)."]}}